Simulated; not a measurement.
{"material": "amorphous Al₂Ti₂O₇ on InAs", "family": "amorphous insulators on silicon, germanium and other cubic channels", "design": {"channel": "InAs", "host": "Ti", "guest": "Al", "share": 0.5, "nitrogen": 0}, "what": "one cell of amorphous Al₂Ti₂O₇", "formula": "Al20Ti20O70", "method": "Quenched from the melt with the learned potential PET-MAD, which also gave the vibrations, and relaxed with its cell in r²SCAN (our DFT code). The gap with vibrations is from one snapshot, so its difference from the gap at rest is noisy. A gap is at Γ. It passes over one filled level for every 20 anions, and up to as many empty ones that are spread over fewer than ten atoms. The optical permittivity is from r²SCAN in VASP.", "check_against_measurements": {"summary": "This method failed its check, against internal photoemission from one group on 12 channels and photoemission from seven groups on silicon. Between channels, a change in the insulator's conduction edge over the channel's valence edge was 0.68 eV off (root mean square), where 0.5 was allowed and predicting no change gives 0.70. A change of insulator was 0.69 eV off for electrons, against 0.64, and 0.87 for holes, against 0.92. Without silica, both were about twice as far off as predicting no change. Against internal photoemission, the conduction edges of insulators other than silica lay 0.5 eV too low on silicon, on average, and 0.5 eV too high on germanium. Barriers for holes were 0.7 eV too high on average, and Al₂O₃'s and HfO₂'s on silicon 0.9 to 2.3 eV too high. Nine of the alloy channels weren't compared, SiGe among them. The channel's gap, which the barrier for electrons subtracts, is unchecked, as are the density, the permittivity and the bonds.", "properties": {}}, "caveats": ["By our own rule, a cell is partly crystallised if its cations' strongest Bragg peak is over half a perfect crystal's. Glassy ones have 0.15 to 0.4 of it, and some lie between.", "The hybrid's gaps of these glasses can miss those of real films by about 2 eV either way. Silica's is 9.9 eV against a measured 8.9 (Afanas'ev and Stesmans, 2000)."], "quench_ps": 13.8, "partly_crystallised": false, "density_g_cm3": 3.273, "optical_permittivity_zz": 3.772, "gap_ev": {"r2scan": 3.298, "hse06": 4.547, "dielectric_dependent_pbe0": 5.469, "dielectric_dependent_pbe0_with_vibrations": 5.379}, "cations": {"Al": {"anions_around": 4.6, "median_bond_angstrom": 1.811}, "Ti": {"anions_around": 5.45, "median_bond_angstrom": 1.952}}, "largest_force_left_ev_angstrom": 0.03, "structure_from_learned_potential": {"lattice_angstrom": [[11.04, 0.0, 0.0], [0.0, 11.04, 0.0], [0.0, 0.0, 11.04]], "sites_fractional": [["Al", 0.8919, 0.4502, 0.7667], ["O", 0.6565, 0.6707, 0.7945], ["O", 0.4826, 0.9947, 0.0103], ["Al", 0.4694, 0.3973, 0.1152], ["O", 0.5487, 0.2087, 0.143], ["O", 0.3114, 0.1913, 0.4124], ["O", 0.4389, 0.7282, 0.9109], ["Ti", 0.1983, 0.8097, 0.4109], ["O", 0.8487, 0.9902, 0.4108], ["O", 0.2486, 0.5954, 0.2345], ["O", 0.7533, 0.0633, 0.7526], ["O", 0.7305, 0.8901, 0.1906], ["O", 0.1327, 0.8684, 0.8134], ["O", 0.9109, 0.0591, 0.1734], ["Ti", 0.9492, 0.2317, 0.6345], ["Al", 0.5763, 0.5021, 0.384], ["Ti", 0.585, 0.0722, 0.7009], ["O", 0.8493, 0.2884, 0.7619], ["Al", 0.9076, 0.5394, 0.2689], ["Ti", 0.0308, 0.729, 0.7809], ["O", 0.9362, 0.0236, 0.9098], ["Al", 0.1736, 0.4895, 0.8855], ["Al", 0.8339, 0.4288, 0.5194], ["O", 0.6128, 0.8921, 0.7251], ["Ti", 0.3935, 0.6652, 0.2766], ["O", 0.5614, 0.4057, 0.2569], ["O", 0.6094, 0.1927, 0.5933], ["O", 0.3427, 0.3309, 0.2027], ["O", 0.5883, 0.6519, 0.3152], ["Ti", 0.7613, 0.6644, 0.9203], ["Ti", 0.5717, 0.1337, 0.9982], ["O", 0.205, 0.9113, 0.5381], ["O", 0.2699, 0.8254, 0.2533], ["O", 0.7337, 0.189, 0.2994], ["Al", 0.7702, 0.9058, 0.7722], ["Al", 0.2778, 0.7871, 0.8797], ["O", 0.2218, 0.0641, 0.7279], ["Ti", 0.2018, 0.4432, 0.2115], ["O", 0.2546, 0.8555, 0.0286], ["O", 0.5415, 0.4921, 0.5433], ["O", 0.4353, 0.5557, 0.1117], ["Ti", 0.0429, 0.003, 0.7615], ["Al", 0.3121, 0.9574, 0.6467], ["O", 0.3609, 0.8508, 0.751], ["O", 0.935, 0.5067, 0.4234], ["Al", 0.0056, 0.0097, 0.4408], ["Al", 0.6795, 0.2435, 0.4494], ["Ti", 0.7833, 0.0284, 0.273], ["Ti", 0.4317, 0.3157, 0.81], ["O", 0.6643, 0.6735, 0.0589], ["Al", 0.1677, 0.2524, 0.4204], ["O", 0.4931, 0.1447, 0.8193], ["O", 0.0707, 0.9005, 0.3356], ["Ti", 0.0844, 0.5387, 0.5208], ["Ti", 0.8317, 0.1733, 0.8941], ["Al", 0.0476, 0.1392, 0.2022], ["O", 0.4784, 0.7849, 0.1629], ["Ti", 0.8553, 0.9375, 0.0372], ["O", 0.8326, 0.6703, 0.2509], ["O", 0.0251, 0.6285, 0.6559], ["O", 0.1511, 0.0375, 0.1391], ["O", 0.9836, 0.8448, 0.0814], ["O", 0.1809, 0.4396, 0.0349], ["O", 0.5266, 0.2138, 0.3958], ["O", 0.4104, 0.5255, 0.3761], ["O", 0.3965, 0.0454, 0.2324], ["O", 0.0185, 0.4466, 0.8752], ["O", 0.5543, 0.4339, 0.7909], ["O", 0.7688, 0.8454, 0.923], ["O", 0.7672, 0.4999, 0.6507], ["O", 0.4791, 0.6545, 0.6647], ["O", 0.0611, 0.1439, 0.3637], ["Ti", 0.3874, 0.5866, 0.5343], ["O", 0.4356, 0.3176, 0.9683], ["O", 0.8968, 0.2698, 0.0022], ["Ti", 0.1287, 0.8823, 0.1562], ["Ti", 0.0029, 0.3963, 0.0573], ["O", 0.974, 0.4096, 0.6242], ["O", 0.7104, 0.4055, 0.4125], ["O", 0.7297, 0.0707, 0.0161], ["O", 0.1236, 0.2549, 0.5749], ["O", 0.925, 0.675, 0.8883], ["O", 0.0466, 0.1809, 0.7837], ["O", 0.7863, 0.494, 0.8891], ["O", 0.8393, 0.4137, 0.1864], ["O", 0.6737, 0.243, 0.8988], ["O", 0.2441, 0.5224, 0.5802], ["O", 0.3637, 0.2541, 0.6511], ["Al", 0.6631, 0.3982, 0.9077], ["Al", 0.6948, 0.7279, 0.2174], ["O", 0.0762, 0.2853, 0.1573], ["O", 0.8336, 0.2553, 0.518], ["O", 0.3567, 0.7298, 0.4424], ["O", 0.0341, 0.5177, 0.175], ["Al", 0.5031, 0.6774, 0.0436], ["O", 0.6284, 0.4132, 0.0576], ["Al", 0.4168, 0.2, 0.2755], ["Al", 0.4337, 0.1793, 0.5227], ["Ti", 0.6966, 0.3346, 0.1997], ["Al", 0.6108, 0.5469, 0.6799], ["O", 0.1886, 0.6486, 0.8542], ["O", 0.1526, 0.4024, 0.3719], ["O", 0.4432, 0.031, 0.5917], ["O", 0.1093, 0.674, 0.4371], ["Al", 0.507, 0.7732, 0.7679], ["O", 0.9224, 0.8659, 0.7273], ["O", 0.2589, 0.368, 0.8111], ["Ti", 0.203, 0.2308, 0.7148], ["Ti", 0.3884, 0.9265, 0.1282], ["O", 0.9937, 0.0566, 0.5984]]}, "structure_after_r2scan": {"lattice_angstrom": [[10.852, -0.17, 0.122], [-0.17, 10.992, 0.103], [0.122, 0.103, 11.136]], "sites_fractional": [["Al", 0.907, 0.4746, 0.7528], ["O", 0.6573, 0.6731, 0.7964], ["O", 0.4837, 0.9968, 0.0119], ["Al", 0.4729, 0.3787, 0.0985], ["O", 0.5478, 0.211, 0.149], ["O", 0.3089, 0.18, 0.4119], ["O", 0.4388, 0.7438, 0.9204], ["Ti", 0.1855, 0.8099, 0.4274], ["O", 0.8308, 0.9945, 0.4101], ["O", 0.282, 0.5926, 0.2157], ["O", 0.7627, 0.064, 0.7469], ["O", 0.7218, 0.8906, 0.1892], ["O", 0.1343, 0.8746, 0.8267], ["O", 0.9047, 0.066, 0.1742], ["Ti", 0.946, 0.236, 0.631], ["Al", 0.5677, 0.5022, 0.3836], ["Ti", 0.5906, 0.0676, 0.6928], ["O", 0.8558, 0.3036, 0.7566], ["Al", 0.9126, 0.5425, 0.2578], ["Ti", 0.0281, 0.7254, 0.8108], ["O", 0.9389, 0.0236, 0.9109], ["Al", 0.1868, 0.4912, 0.8799], ["Al", 0.8298, 0.4349, 0.5121], ["O", 0.6158, 0.8908, 0.7192], ["Ti", 0.3932, 0.6806, 0.3033], ["O", 0.5607, 0.4285, 0.24], ["O", 0.6116, 0.1916, 0.5847], ["O", 0.3427, 0.3217, 0.1995], ["O", 0.5799, 0.6596, 0.3217], ["Ti", 0.7592, 0.6659, 0.928], ["Ti", 0.57, 0.1402, 0.9975], ["O", 0.1962, 0.9013, 0.5584], ["O", 0.2639, 0.8216, 0.2717], ["O", 0.7345, 0.1963, 0.2954], ["Al", 0.7703, 0.9049, 0.7731], ["Al", 0.2787, 0.7967, 0.8887], ["O", 0.2214, 0.0694, 0.7261], ["Ti", 0.2136, 0.4456, 0.1923], ["O", 0.2513, 0.8573, 0.0412], ["O", 0.5418, 0.5018, 0.545], ["O", 0.4307, 0.5175, 0.0397], ["Ti", 0.0413, 0.9987, 0.7616], ["Al", 0.3109, 0.9572, 0.6521], ["O", 0.3637, 0.8551, 0.7561], ["O", 0.9365, 0.5007, 0.4081], ["Al", 0.9891, 0.0146, 0.4433], ["Al", 0.6809, 0.2469, 0.4427], ["Ti", 0.7721, 0.0326, 0.2704], ["Ti", 0.4395, 0.3033, 0.8045], ["O", 0.6561, 0.6656, 0.0638], ["Al", 0.169, 0.2479, 0.4187], ["O", 0.4947, 0.1331, 0.8067], ["O", 0.0613, 0.9013, 0.353], ["Ti", 0.0966, 0.5044, 0.4935], ["Ti", 0.8417, 0.1756, 0.8851], ["Al", 0.0446, 0.1442, 0.2036], ["O", 0.4682, 0.7691, 0.1614], ["Ti", 0.8481, 0.9424, 0.0376], ["O", 0.8288, 0.6679, 0.2468], ["O", 0.9839, 0.6203, 0.7048], ["O", 0.1536, 0.0421, 0.1547], ["O", 0.9788, 0.8579, 0.0985], ["O", 0.188, 0.4376, 0.0282], ["O", 0.5243, 0.2259, 0.392], ["O", 0.4009, 0.5285, 0.39], ["O", 0.4053, 0.0333, 0.2393], ["O", 0.0282, 0.449, 0.8733], ["O", 0.5609, 0.4268, 0.789], ["O", 0.7597, 0.8491, 0.9252], ["O", 0.767, 0.5044, 0.6414], ["O", 0.4718, 0.6485, 0.6803], ["O", 0.0525, 0.1486, 0.3636], ["Ti", 0.3834, 0.5865, 0.5492], ["O", 0.4438, 0.2781, 0.9644], ["O", 0.9008, 0.2726, 0.9956], ["Ti", 0.1248, 0.8856, 0.1696], ["Ti", 0.0037, 0.4002, 0.0522], ["O", 0.9804, 0.4167, 0.6084], ["O", 0.7044, 0.4101, 0.4056], ["O", 0.7315, 0.0749, 0.0169], ["O", 0.1262, 0.2585, 0.5723], ["O", 0.9272, 0.6891, 0.9357], ["O", 0.0384, 0.1816, 0.7797], ["O", 0.7952, 0.5038, 0.8784], ["O", 0.8459, 0.4196, 0.1715], ["O", 0.6789, 0.2361, 0.8835], ["O", 0.2366, 0.5135, 0.5923], ["O", 0.3679, 0.2565, 0.6467], ["Al", 0.6798, 0.3925, 0.8943], ["Al", 0.6912, 0.7271, 0.2154], ["O", 0.0755, 0.2913, 0.1573], ["O", 0.8334, 0.2627, 0.5129], ["O", 0.354, 0.7339, 0.4618], ["O", 0.0482, 0.5248, 0.1715], ["Al", 0.4906, 0.661, 0.0412], ["O", 0.6415, 0.3938, 0.045], ["Al", 0.4172, 0.192, 0.2743], ["Al", 0.4344, 0.1782, 0.5205], ["Ti", 0.6948, 0.3431, 0.196], ["Al", 0.6132, 0.5508, 0.6816], ["O", 0.1931, 0.6536, 0.8605], ["O", 0.1606, 0.4023, 0.3714], ["O", 0.4429, 0.0285, 0.5853], ["O", 0.1093, 0.6623, 0.4471], ["Al", 0.5074, 0.7727, 0.7739], ["O", 0.9245, 0.8635, 0.7363], ["O", 0.2703, 0.3643, 0.8129], ["Ti", 0.2017, 0.2342, 0.7144], ["Ti", 0.3922, 0.9199, 0.1306], ["O", 0.987, 0.0595, 0.5968]]}, "run_times": ["r²SCAN and HSE06 on the channel's crystal in our DFT code (8 atoms): 52 s on 16 vCPUs (AMD EPYC).", "melt, quench and vibrations of the glass with PET-MAD, 6 runs (110 atoms): 818 to 1,363 s each on 4 vCPUs (Intel Xeon).", "r²SCAN relaxation of the glass in our DFT code, 6 runs (110 atoms): 114 to 442 s each on 16 vCPUs (AMD EPYC, Intel Xeon).", "levels of the glass in our DFT code, once with HSE06 and twice with dielectric-dependent PBE0, 6 runs (110 atoms): 258 to 387 s each on 16 vCPUs (AMD EPYC, Intel Xeon).", "melt and quench of the insulator on the channel with PET-MAD, 10 runs (265 atoms): 647 to 1,801 s each on 16 vCPUs (AMD EPYC, Intel Xeon).", "r²SCAN relaxation of the stack in our DFT code, 10 runs (265 atoms): 311 to 1,133 s each on 16 vCPUs (AMD EPYC, Intel Xeon)."]}